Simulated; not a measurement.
{"formula": "Li2CdSnS4", "space_group": "Pmn2_1", "property": "dielectric response", "method": {"name": "r²SCAN perturbation theory, at 0 K", "program": "dft", "known_error": "In our tests against measurements, in r²SCAN, electronic permittivities of main-group and closed-shell compounds were typically 4% too high (65 crystals), and static ones under 20 were 4% off (85, mostly measured at room temperature)."}, "notes": ["The indices and the reflectance, at normal incidence, hold well below the gap and above the vibrations, and the polarisability is by Clausius and Mossotti's relation. A single permittivity is a mean over directions, and the single index and the reflectance follow from the mean electronic permittivity. The principal indices are listed lowest first, and the birefringence is their spread.", "Tensors have x along a and y in the plane of a and b, and a Born tensor is that of the atom at its site's listed position, with a row for each direction of the field. An element's sites are numbered in the structure's order.", "The listed frequencies are harmonic, at Γ and transverse, with each degenerate set given once. Stability away from Γ wasn't calculated.", "The static permittivity is for a cell that keeps its shape, so it leaves out any part from a piezoelectric strain.", "The values leave out spin–orbit coupling.", "The remaining notes are on the crystal's structure and ground state.", "The gap in r²SCAN is typically 20 to 30% too narrow, by our tests."], "caution": "Some of these results are doubtful; see the notes after them.", "structure": {"cell": {"a": 8, "b": 6.988, "c": 6.536}, "sites": [["Li", "4b", 0.2482, 0.1684, 0], ["Cd", "2a", 0, 0.3419, 0.5], ["Sn", "2a", 0, 0.6698, 0.9977], ["S", "2a", 0, 0.3424, 0.1089], ["S", "2a", 0, 0.6847, 0.63], ["S", "4b", 0.2408, 0.8375, 0.1257]], "relaxed_in": "r²SCAN", "starting_structure": "a measured one from the Crystallography Open Database"}, "values": {"static_permittivity": 7.51, "electronic_permittivity": 4.58, "ionic_permittivity": 2.93, "refractive_index": 2.14, "principal_refractive_indices": [2.082, 2.158, 2.177], "birefringence": 0.095, "reflectance_below_the_gap": 0.132, "electronic_polarisability_Å3_per_formula_unit": 23.7, "static_permittivity_tensor": [[8.17, 0, 0], [0, 6.53, 0], [0, 0, 7.82]], "electronic_permittivity_tensor": [[4.74, 0, 0], [0, 4.33, 0], [0, 0, 4.66]], "born_charges_e": [{"site": "Li", "mean": 1.05, "tensor": [[0.91, 0.06, -0.1], [-0.08, 1.2, -0.09], [0.11, 0.18, 1.05]]}, {"site": "Cd", "mean": 2.12, "tensor": [[2.45, 0, 0], [0, 1.7, -0.16], [0, 0.41, 2.22]]}, {"site": "Sn", "mean": 2.92, "tensor": [[3.25, 0, 0], [0, 2.4, 0.15], [0, -0.5, 3.11]]}, {"site": "S1", "mean": -1.72, "tensor": [[-1.32, 0, 0], [0, -1.85, 0.27], [0, 0.36, -1.99]]}, {"site": "S2", "mean": -1.74, "tensor": [[-1.34, 0, 0], [0, -1.56, -0.23], [0, -0.12, -2.32]]}, {"site": "S3", "mean": -1.84, "tensor": [[-2.42, -0.2, -0.16], [-0.05, -1.54, -0.16], [-0.11, -0.01, -1.56]]}], "infrared_active_frequencies_cm-1": [57, 61, 69, 82, 83, 92, 96, 125, 139, 151, 177, 185, 224, 227, 234, 246, 247, 257, 260, 320, 326, 333, 338, 342, 345, 345, 347, 348, 350, 351, 356, 359, 375, 376, 396], "permittivity_that_each_adds": [0.0, 0.0, 0.01, 0.38, 0.01, 0.13, 0.0, 0.04, 0.16, 0.0, 0.0, 0.0, 0.23, 0.06, 0.09, 0.06, 0.03, 0.13, 0.06, 0.04, 0.15, 0.03, 0.21, 0.18, 0.12, 0.12, 0.01, 0.02, 0.31, 0.04, 0.02, 0.0, 0.06, 0.23, 0.01], "other_optical_frequencies_cm-1": [43, 83, 108, 132, 183, 227, 336, 340, 348, 375], "highest_polar_longitudinal_frequency_cm-1": 418}, "ground_state": {"method": "r²SCAN", "program": "dft", "energy_above_hull_meV_per_atom": 0, "magnetic_order": "none"}, "notes_on_the_results": {"notes": ["The k-mesh may be coarse for the vibrations. It wasn't refined further, since a small error in their forces would change the static permittivity by under 4%.", "Of the 2.93 that the ions add to the mean permittivity, 0.38 comes from the vibration at 82 cm⁻¹ (kinetic energy 45% Cd and 45% S) and 0.31 from that at 350 cm⁻¹ (47% Li and 46% S). The polar vibrations' mean frequency, weighted by what each adds and taken over inverse squares, is 164 cm⁻¹.", "The lowest optical vibration's kinetic energy is 55% Cd, 27% Sn and 17% S, and the highest one's 69% Li and 29% S."]}, "run_times": {"this_property": ["r²SCAN DFPT Γ-point phonons, permittivity and Born charges with their ground state (16 atoms, 48 k-points, further k-points of its own for the field's response): 93 s on 16 vCPUs (Intel Xeon)."]}}